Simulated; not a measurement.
{"formula": "MgV2O6", "space_group": "C2/m", "property": "point defect", "of": {"defect": "V on Mg's site"}, "method": {"name": "r²SCAN supercell at one k-point, searched from several starting structures in PBEsol, corrected for its size, and set against HSE06's band edges", "program": "VASP 6.6.1, with our DFT code for the band edges and the permittivity, and pydefect 0.10.1 for the correction", "known_error": "This sort of defect wasn't checked systematically, but donors' levels deeper than 0.1 eV were 0.4 eV from measured ones on average, and anion vacancies' 0.6 eV; formation energies were 0.5 eV off for Schottky and Frenkel pairs, nearly all in halides, and a like calculation of neutral oxygen vacancies was 0.8 eV off."}, "notes": ["Charges from +3 to −1 were calculated, in a supercell of 72 atoms whose images lie 9.7 Å apart. There, at one mean-value k-point, away from Γ, VASP relaxed 23 defect structures with PBEsol, and then, with r²SCAN, the best at each charge that the defect held. A relaxation stops, often at its first step in the second functional, once it is predicted to gain under 4 meV more in the first or 8 meV in the second, and that gain is counted. One that runs out of steps may have up to 50 meV left. The size correction (after Kumagai and Oba) uses a static permittivity of 8.1 to 19.4 by axis.", "Where V has a partly filled d or f shell, its levels are less sure, since r²SCAN misplaces such a shell.", "Only the nearest neighbours are listed, so longer bonds may be left out. In such a compound of V, HSE06's gap may be too wide as well as too narrow, and the levels' depths err with it. The edges' error also passes into the formation energies of charged states, and of those with a shallow or localised carrier.", "The remaining notes are on the crystal's structure and ground state.", "A real form can lie above another if it is made at high pressure or temperature. DFT can also misrank two forms, as r²SCAN puts rutile above anatase, and hcp Co above bcc.", "In our tests on thirteen oxides of pentavalent V, the gap in r²SCAN was from 13% narrower than the measured one to 30% wider, and more often wider."], "caution": "Some of these results are doubtful; see the notes after them.", "structure": {"cell": {"a": 9.327, "b": 3.439, "c": 6.784, "beta": 111.58}, "sites": [["Mg", "2a", 0, 0, 0], ["V", "4i", 0.1952, 0, 0.6596], ["O", "4i", 0.0416, 0, 0.7267], ["O", "4i", 0.3085, 0, 0.4364], ["O", "4i", 0.3488, 0, 0.8853]], "relaxed_in": "r²SCAN", "starting_structure": "a measured one from the Crystallography Open Database"}, "values": {"host_band_gap_eV": 4.16, "stable_charges": null, "transition_levels": [{"charges": "+3/+2", "above_valence_band_eV": null, "below_conduction_band_eV": null}, {"charges": "+2/+1", "above_valence_band_eV": 2.02, "below_conduction_band_eV": 2.13}, {"charges": "+1/0", "above_valence_band_eV": 3.0, "below_conduction_band_eV": 1.15}], "formation_energy_with_fermi_level_at_valence_band_top_eV": {"+3": null, "+2": -4.04, "+1": -2.01, "0": 0.99}, "formation_energy_with_fermi_level_in_mid_gap_eV": 0.07, "growth_for_these_energies": {"favours_the_defect": "most", "chemical_potentials_from_elements_at_0_K_eV": {"V": -5.22, "Mg": -5.26}, "in_equilibrium_with": ["solid Mg₂V₂O₇ from the Materials Project", "solid V₆O₁₃ from the Materials Project"]}, "opposite_growth": {"chemical_potentials_from_elements_at_0_K_eV": {"V": -5.91, "Mg": -5.54}, "in_equilibrium_with": ["O₂ gas at 1000 K and 1 bar", "solid Mg₂V₂O₇ from the Materials Project"], "adds_to_formation_energy_eV": 0.42}, "unpaired_electrons": {"+3": 0, "+2": 1, "+1": 2, "0": 3}, "capture_of_a_carrier": {"charge_before": 2, "captures": "electron", "zero_phonon_line_eV": 2.13, "relaxation_energy_eV": 0.44, "mean_phonon_energy_meV": 78, "huang_rhys_factor": 5.6, "classical_barrier_to_nonradiative_capture_eV": 1.62, "emission_peak_if_radiative_eV": 1.69, "emission_width_at_300_K_eV": 0.46}}, "ground_state": {"method": "r²SCAN", "program": "our DFT code", "energy_above_hull_meV_per_atom": 13, "magnetic_order": "none"}, "notes_on_the_results": {"notes": ["Aligned by the mean electrostatic potential, HSE06's valence-band top lies 0.66 eV below r²SCAN's, and its conduction-band bottom 0.54 eV above r²SCAN's, whose gap is 2.95 eV with the supercell's settings. Unless it is said below, a deep level stays put while those edges move, so its depth changes by that edge's shift.", "At a charge of +3, it has 6 O at 1.85 to 1.97 Å, where Mg had 6 O at 2.03 to 2.18 Å. At a charge of +2, with one unpaired electron and 75% of the atoms' spin on one V, it has 6 O at 1.85 to 2.01 Å, where Mg had 6 O at 2.03 to 2.18 Å. At a charge of +1, with two unpaired electrons and 65% of the atoms' spin on one V, it has 6 O at 1.91 to 2.04 Å, where Mg had 6 O at 2.03 to 2.18 Å. At a charge of 0, with three unpaired electrons and 56% of the atoms' spin on one V, it has 6 O at 1.95 to 2.09 Å, where Mg had 6 O at 2.03 to 2.18 Å.", "At a charge of +2 the defect can capture an electron from the conduction-band bottom, which frees 2.13 eV. The atoms then move, by 1.1 amu^½ Å in mass-weighted distance, and give 0.44 eV to phonons, so the emission peaks at 1.69 eV. Of that relaxation, 0.23 eV is the correction for the cell's size, mostly for the ions' polarisation beyond it. The motion and its forces are only those within the cell. By the forces that set off that motion, the phonons' mean energy is 78 meV, and so the Huang–Rhys factor is 5.6. That makes the band 0.44 eV wide at half its height in the cold, and 0.46 eV at 300 K. The two states' parabolas cross 1.6 eV up, which is the classical barrier to capture without light. Any error in HSE06's gap passes into these energies. Stiff modes rule the phonons' mean energy, so the Huang–Rhys factor is a lower bound. This isn't the light of a transition within V's own d or f shells, which wasn't calculated. The electron is taken from its band's edge, though by this method it first traps itself in this crystal, by 0.42 eV, which would lower the zero-phonon line by as much. In our tests in GaN, this method's emission peaks were 0.15 to 0.9 eV too low.", "These further numbers aren't settled. A state at a charge of −1 isn't counted, since a carrier is too loosely held for this method to be trusted on its energy. If it is counted, then by r²SCAN's own states, at +3, +2, +1, 0 and −1, (0/−1) lies 0.06 eV below the conduction-band bottom. A carrier in a wide orbital is counted from its band edge there, and moves with it from r²SCAN to HSE06. The energy of so spread an electron depends on the cell. At its one k-point, the perfect crystal's lowest empty level lies 0.00 eV above the conduction-band bottom.", "A separate search, for the crystal's doping limits, found this defect lower, with a formation energy at the valence-band top of −5.99 eV at a charge of +3. So which charges are stable isn't settled, nor is any level or energy that this undercuts.", "These numbers aren't settled, and are only for information. The charges that came out stable are +3, +2, +1 and 0. With the Fermi level at the valence-band top, the formation energy came out at −5.18 eV at a charge of +3. Counted from the valence-band top, the runs put the level (+3/+2) at 1.15 eV.", "O₂ is taken as no richer than at 1000 K and 1 bar, and all else is at 0 K. With the Fermi level less than 2.02 eV above the valence-band top its energy is below zero, so it would form until it had pushed the Fermi level back.", "The remaining notes are on the crystal's structure and ground state.", "The crystal lies 13 meV per atom above another structure of this formula, one built by analogy with a form of NiV₂O₆, in space group C2/c."]}, "run_times": {"this_property": ["Our DFT code, r²SCAN single point (9 atoms, 108 k-points): 7 s on 4 vCPUs (AMD EPYC).", "Our DFT code, HSE06 single point with band energies (9 atoms, 108 k-points, bands at 6 k-points): 45 s on 16 vCPUs (AMD EPYC).", "Our DFT code, r²SCAN single point with band energies (9 atoms, 240 k-points, bands at 4 k-points): 8 s on 4 vCPUs (AMD EPYC).", "Our DFT code, r²SCAN DFPT Γ-point phonons, permittivity and Born charges with their ground state (9 atoms, 108 k-points, 108-point k-mesh for the density and further k-points of its own for the field's response): 13 s on 16 vCPUs (AMD EPYC).", "pydefect, finite-size charge corrections, 25 runs: 2 to 4 s each on 4 vCPUs (Intel Xeon), summing to 56 s.", "Its runs, timed or not, include those on the perfect crystal, and any on an element, but not those behind its hull of competing phases."]}}